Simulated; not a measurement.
{"formula": "YTi4Ru5", "space_group": "P4/mmm", "property": "Bader charges", "method": {"name": "r²SCAN, with Bader's analysis of the density", "program": "our DFT code", "known_error": "In our tests on over 100 crystals, our DFT code's and VASP's mean charges of an element differed by 0.01 e in the median, and by about 0.3 e at most, in perchlorates, where our DFT code's match a calculation with all the electrons."}, "notes": ["Sites are numbered by element in the order of the structure's list, and are given only where an element's atoms differ by 0.05 e or more.", "A Bader charge is not an oxidation state: in a salt it's usually smaller, and in an alloy it also counts how the atoms share the space.", "Our own script averages the atoms' charges, and gives any maximum of the density on a bond between two like atoms of a non-metal or metalloid to those atoms.", "Electrons between the atoms, as in an electride, count as an atom's unless the density has a maximum there."], "structure": {"cell": {"a": 3.11, "c": 15.913}, "sites": [["Y", "1a", 0, 0, 0], ["Ti", "2g", 0, 0, 0.2102], ["Ti", "2g", 0, 0, 0.4036], ["Ru", "1d", 0.5, 0.5, 0.5], ["Ru", "2h", 0.5, 0.5, 0.1232], ["Ru", "2h", 0.5, 0.5, 0.3106]], "relaxed_in": "r²SCAN", "starting_structure": "a calculated one from the Alexandria database"}, "values": {"mean_charges_e": {"Y": 1.44, "Ti": 1.45, "Ru": -1.45}, "charges_of_unlike_sites_e": {"Ru1": -1.41, "Ru2": -1.53, "Ru3": -1.38}, "mean_basin_volumes_Å3": {"Y": 14.0, "Ti": 9.2, "Ru": 20.6}}, "ground_state": {"method": "r²SCAN", "program": "our DFT code", "energy_above_hull_meV_per_atom": 31, "magnetic_order": "none"}, "run_times": {"this_property": ["Our DFT code, r²SCAN single point with Bader charges (10 atoms, 576 k-points): 27 s on 4 vCPUs (AMD EPYC)."]}}